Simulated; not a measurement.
{"film": "Mo", "face": "Mo(110)", "precursor": "Mo(CH2CHCHCH2)3", "co_reactants": ["O3"], "about": "A calculated cycle of thermal atomic layer deposition (ALD), in growth on one face of the film itself, so it says nothing of nucleation on another material. Its values are calculated, and use a measurement only where they say so. The precursor and the process may never have been tried, and volatility wasn't calculated. * marks an adsorbed species, (g) a gas and (s) a solid. Formulas show which atoms are joined, and no multiple bonds.", "caveat": "In rev-vdW-DF2's tests of this slab with Cl, CO and an adatom, a finer k-mesh than the energies' moved an energy of adsorption by up to 0.03 eV (1.5%), a wider cell (where the site was the same) by 0.02 eV (0.8%), and more held layers by 0.02 eV (0.9%), where the percentages are of those energies' mean size.", "series": ["Thermal ALD on Mo(110) with O3, in which the metal's precursor changes", "Thermal ALD on Mo(110) from Mo(CH2CHCHCH2)3, in which the co-reactant changes", "Thermal ALD from Mo(CH2CHCHCH2)3 and O3, in which the film or its face changes"], "conditions": "Mo(CH2CHCHCH2)3 at 10 Pa for 2 s, then O3 at 100 Pa for 10 s, each followed by 5 s in vacuum.", "method": {"slab": "The slab was cut from the crystal at rev-vdW-DF2's lattice (a = 3.149 Å), and is 6.7 Å thick, with its lowest 50% of atoms held.", "dft": "Plane-wave PAW DFT in our DFT code. Each adsorbed fragment and each step was calculated alone on a slab about 11 to 14 Å wide. Learned potentials proposed poses and paths, and rev-vdW-DF2 gave the structures and the adsorbates' harmonic vibrations. r²SCAN+rVV10, optB88-vdW and RPBE are single points on those. optB88-vdW is close kin to rev-vdW-DF2, so their agreement shows little. RPBE has no dispersion, and can leave a molecule unbound on those structures, which acts as a false barrier to its landing, so its kinetics means little for bulky precursors.", "network": "The steps were listed by rule: the loss of each ligand, the scissions of small fragments, chosen transfers of H and of ligands, and the ways to volatile products. A step outside that list may be faster. A metal complex or silane that any of our cycles doses is taken only in the pose in which it lands, even where a step makes it on the face. Some have a form that is lower by 0.2 to about 2 eV, so such a step can be far too slow. A larger ligand breaks down only by the one or two routes that a rough search with the learned potential PET-MAD found easiest, and takes H in one order. That choice matters: for one Ru precursor, adding other cycles' carbon fragments cut the growth 7 to 600 times, and the precursor's own deposition thousands of times.", "rates": "Harmonic transition-state theory, on the adsorbates' own modes less a saddle's lowest, with those under 50 cm⁻¹ raised to that, and ideal gases with their full entropy. There's no tunnelling, and equivalent paths count once. Diffusion and a molecule's landing in its adsorbed state are assumed to have no barrier. An atom joins or leaves a solid, with no barrier, as a bare adatom. On a flat face a lone one usually lies well above the solid, so the last ligand may leave more easily at a real step or island. A metal atom can also do so with one of the face's O, as at a kink, and in a further run with one halogen. Either can give etching, which may or may not be real. Where DFT's layers of a compound film's own elements, or of Al or Zn, gather into islands, atoms also pass straight between those and the solids, which can speed etching as well as growth, though a step's values are a lone adatom's. Other atoms first have to leave theirs.", "simulation": "Our own mean-field rate equations, with 15 sites a nm² and nothing fitted to measurements, ran from the clean face for up to 100 cycles. Residues can go on building up for thousands, so even a growth that isn't marked as still changing may later fall, or stop. By-products never return, one with a metal, Si or B but no C or H leaves no faster than its vapour pressure in that functional allows (where it isn't also a reactant, and the calculated solids and 100 Pa of O2 can make it up; RPBE's is often many powers of ten above the others', and can give false etching), and the face keeps its structure. In a cycle, residues stay on top and block the face, and a solid that their chemical potentials favour is only noted. The precursor was also run by itself, on the steps that all its cycles on this face share, and once more with its metal's carbides, nitrides, oxides and phosphides free to grow and one atomic layer of the film within reach. Any carbon of its own can also become graphite, with no barrier, in a third such run, and in no other. In those three its own O, and its N except on a nitride, are crowded as its other fragments are. No other solid has a surface of its own, so the model can miss the growth of an oxide that ends a real window. The cycles ended sooner only where they repeated exactly, or were very slow to integrate. Any others are marked as still changing if their deposit varied by over 5% plus 0.005 atoms a nm² in the last 30, unless they swing. A swing's mean can depend on the time steps. Bare foreign adatoms that are under 1e-20 a site name no solid, unless the face also holds islands of them, or bare carbon chains.", "crowding": "A fragment's binding weakens as in DFT's layers of it, or of one with the same two or more atoms other than H, and steeply beyond the densest, which a small cell can make too sharp for a large ligand. Any other, and NH3, is raised by the layer's spreading pressure times its van der Waals footprint, and if it's volatile by at most its binding. Any attraction in DFT's layers is left out, unless single atoms gather into islands. A gas with a calculated vapour pressure counts as volatile above 1e-4 Pa, a sharp switch that can itself start or stop the growth. Only this cycle's own layers lend their curves, so another cycle on this face may crowd the same fragment differently. A molecule that may lie on top of the layer takes almost no room, so one that evaporates slowly can pile up past a layer. A metal complex's saddle is raised as its reactants are, and any other by the mean of its two sides. There are no hydrogen bonds between unlike species, so NH3 and H2O are hindered too much. In 5678 of our rev-vdW-DF2 calculations of a fragment or a saddle in a layer of another, made after this rule was chosen, the mean rise was 0.52 eV, and 0.80 eV by this rule, whose mean error was 0.50 eV (77% of the rises' mean size). 40% of those layers were of O, CO, Cl or F, and 75% on pure metals. A full layer can jam, since a step's products need their whole size in it, which can give a false lack of growth. Growth can be very sensitive to those sizes: making one residue 7% smaller cut one cycle's a hundredfold, and giving fragments that differ only in H their own sizes, in place of one, moved some onsets by over 200 K, in several functionals alike. The model also assumes that H crowds only H, that bare metal atoms crowd only each other, that a co-reactant's own O, N, halogen, Si, B, Al or Zn species crowd only each other (but for O beside a halide or oxide precursor), and that all the rest crowd each other. In DFT's layers those groups do crowd each other. The assumption stands in for a real layer's defects and for reactions on top of it, so the groups' amounts can add up to more than a real face holds. One further run has a single group. Where a layer was calculated in two cells, and its lone fragment binds more strongly in the wider one than in the narrower, that gain is left out, as is any smaller repulsion."}, "checks_against_measurements": ["This model missed our pass mark against published processes (70% of each outcome right, and temperatures within 50 K, better than guessing their median and 75% in order). So did an earlier version, whose cases guided its changes. It ran at its own doses, on flat faces, and is fitted to no case, but wasn't built blind to any. Growth counted, self-limited or not, at any temperature that the paper tried, unless one foreign solid stayed favoured. The figures are rev-vdW-DF2's. Its new cases are too few for a pass. Of 6 processes that grew the metal, it grew it in 3, but all of those are just old cases with one more dose. In 6 that grew an oxide or a nitride, it grew no metal, but nothing else either. For 7 precursors, its temperatures of decomposition were a mean 219 K from the published ones (42% of the absolute temperature; +162 K with its sign), or 120 K (23%; +40 K) if their carbon can become graphite, against 85 K for guessing their median. Many of the published ones are only upper bounds, and one is disputed. On the old cases, which are no test of the changes, it grew the metal in 19 of the 24 that did (RPBE in 4, and rev-vdW-DF2 in 2 if every adsorbate crowds every other), and wrongly in 3 of the 11 that didn't. It was off by 78 K (16%; +58 K) in 18 lowest reported temperatures of growth, against 47 K for guessing, and by 267 K (50%; +255 K) in 8 of decomposition, or 126 K (24%; +37 K) with graphite, against 86 K. Temperatures outside 50 to 650 °C count as those ends, and without graphite 9 of the 15 precursors didn't decompose below 650 °C. Most of the processes that grew the metal burn the ligands of Ru, Rh or Ir, and none confirms the model's growth from a chloride, or of a silicide or an aluminide.", "The model also missed our pass mark on published processes for Co, Cu, Ni, Pt, W and four nitrides, with no silicide or aluminide among them. They were listed beforehand, but the model was then changed after runs on closely related cycles, and a few weren't calculated. In rev-vdW-DF2 it grew the metal in 13 of 15 that did (7 if every adsorbate crowds every other, and 4 in RPBE), though two of those were only a Cu precursor's own decomposition. The count stayed at 13 until more of nitrogen's steps were added, which made it 14, but that came after these results had been seen, so the gain is no test. It grew the metal in just 2 of 12 more that had been set aside as poorer tests. It grew a conducting nitride in 2 of 10 that did, and only from 450 °C. Of 28 that gave an oxide, another nitride or nothing, it wrongly grew the conductor in 11 (4 with that crowding), and nothing in 14. With O₂ or O₃ as the only co-reactant, all 12 processes of Co, Cu, Ni and W really gave oxides, but it gave the metal in 7. It was off by a mean 122 K (23% of the absolute temperature; +89 K with its sign) in 11 lowest reported temperatures of growth, most of all on the nitrides, against 79 K for guessing their median. In 11 temperatures of decomposition, many only bounds and none on Cu or Ni, it was off by 264 K (51%; +264 K), or 135 K (26%; +84 K) with graphite, against 66 K. Those figures count as 650 °C the 2 that didn't grow below that, and the 7 that didn't decompose (1 with graphite).", "Against the tabulated enthalpies of 26 whole reactions of 12 precursors (halides, carbonyls and RuO₄), for each molecule of precursor, the mean absolute error was 1.57 eV (47% of the mean size) in rev-vdW-DF2, 1.59 (47%) in r²SCAN+rVV10, 1.94 (57%) in optB88-vdW and 1.76 (52%) in RPBE. Every one was too far uphill in every method, so the methods' spread doesn't show this error. VASP repeated three of them in all but RPBE, and was a further 0.05 to 0.36 eV uphill (2% to 13% of the error). In rev-vdW-DF2, 93 differences between them of over 0.3 eV (5.1 on average) were 15% off, and 95% had the right sign. So rev-vdW-DF2 missed our pass mark (0.5 eV and 15%). For 3 that burn two precursors' ligands, the mean absolute error was 5.53 eV (8.9% of the mean size) in rev-vdW-DF2, 4.46 (7.1%) in r²SCAN+rVV10, 5.67 (9.1%) in optB88-vdW and 4.88 (7.8%) in RPBE. So rev-vdW-DF2 missed our pass mark (the same).", "Against 15 barriers of small molecules on Ru, Rh, Ir and NiAl, derived from measurements (three are those of functionals that match molecular beams, one of them RPBE), the mean absolute error was 0.41 eV (46% of the mean size) in rev-vdW-DF2, 0.50 (55%) in r²SCAN+rVV10, 0.35 (39%) in optB88-vdW and 0.16 (18%) in RPBE. On average rev-vdW-DF2 put the 7 from the gas 0.56 eV (77%) too low, the 5 splittings on the surface 0.29 eV (31%) too low and the 3 recombinations 0.28 eV (22%) too high. In rev-vdW-DF2, 29 differences between them of over 0.2 eV (0.87 on average) were 58% off, and 86% had the right sign. So rev-vdW-DF2 missed our pass mark (0.2 eV and 25%, with differences under 50% off and 85% right in sign). RPBE met it. Trends between faces are barely tested. No measured case had a halogen, a precursor or a large ligand, or was on Mo or a silicide.", "Against 9 binding energies of H, O and small molecules on Ru, Rh and Ir, derived from measurements, the mean absolute error was 0.33 eV (29% of the mean size) in rev-vdW-DF2, 0.49 (43%) in r²SCAN+rVV10, 0.33 (29%) in optB88-vdW and 0.29 (25%) in RPBE. In rev-vdW-DF2, all of them were too strong. RPBE's error is mostly that of NH₃ and two alkanes, which it binds too weakly or not at all. In rev-vdW-DF2, 7 differences between them of over 0.2 eV (0.61 on average) were 25% off, and 100% had the right sign. So rev-vdW-DF2 missed our pass mark (0.2 eV and 25%, with differences under 50% off and 85% right in sign). Trends between faces are barely tested. No measured case had a halogen, a precursor or a large ligand, or was on Mo or a compound."], "this_network": {"fragments": 59, "steps": {"with a saddle": 109, "with no saddle on their lowest proposed path": 1, "with an estimated top": 4, "dropped, since a fragment of theirs falls apart by itself": 1, "left out for want of a value": 1}, "layers": 11, "left_out": ["Mo(CH2CHCHCH2)3* + O* → Mo(CH2CHCHCH2)2* + CH2CHCH(CH2)O*"]}, "how_steps_are_given": "Each functional's list is the reaction energy and the barrier (electronic, in eV), and log10 of the rate constant per second at 200, 300 and 400 °C. All are for the bare face, and count from reactants that lie apart, so crowding changes them. A rate is the constant times each reactant's coverage, and a landing's is for one site at its dose's pressure. The bonds and the prefactor are rev-vdW-DF2's, and the prefactor goes with the electronic barrier at 300 °C. The lists of fastest steps rank only scissions, chosen transfers and desorption, and not additions or most other reverse steps, which may be faster.", "cycle": {"simulation": "rev-vdW-DF2's at 400 °C", "outcome": "self-limited growth, with solid MoO2 favoured", "its last cycle's balance for each Mo atom, to two figures, without traces but with side reactions, which an endless supply of gas can make huge": "Mo(CH2CHCHCH2)3(g) + 1e+07 O3(g) → Mo(s) + 0.47 CH2CHCHCH2(g) + 9.6 CO2(g) + 0.51 CO(g) + 7.6 H2(g) + 1.5e+07 O2(g)", "route": "One closed route along that cycle's net flows, for one unit of Mo. Others run beside it, so its net reaction needn't be the balance.", "net": {"reaction": "Mo(CH2CHCHCH2)3(g) + 8 O3(g) → Mo(s) + 12 CO2(g) + 9 H2(g)", "electronic energy, and free energy at 200, 300 and 400 °C with each gas at 1 bar, in eV": {"rev-vdW-DF2": [-58.83, -67.31, -68.83, -70.35], "r²SCAN+rVV10": [-61.63, -70.11, -71.63, -73.16], "optB88-vdW": [-59.47, -67.95, -69.47, -70.99], "RPBE": [-60.16, -68.64, -70.15, -71.68]}, "agreement": "The functionals agree on the sign at 300 °C, where they differ by up to 2.80 eV, or 4% of its mean size.", "by_other_methods": {"about": "Enthalpy at 298 K, partly from measurement. The gases and the solid's free atoms are in each method, in Gaussians, with rev-vdW-DF2's vibrations. The atoms condense by their elements' measured enthalpies of sublimation (CRC Handbook, 2000), and a compound forms from its elements in rev-vdW-DF2. It has no spin–orbit coupling, whose lowering of a heavy atom would put deposition further downhill. No rate or simulation uses it. Against the tabulated enthalpies of 12 reductions of gaseous halides and oxides by H₂, the mean absolute error was 0.46 eV (20% of the mean size) in ωB97M-V, 0.55 (23%) in ωB97M(2) and 0.35 (15%) in CCSD(T). So ωB97M-V missed our pass mark (0.5 eV and 15%). On the 26 reactions by which the slabs' methods were checked, the mean absolute error was 0.72 eV (21% of the mean size) in ωB97M-V, 0.85 (25%) in ωB97M(2) and 0.32 (9.4%) in CCSD(T). On the 3 that burn ligands, the mean absolute error was 1.68 eV (2.7% of the mean size) in ωB97M-V, 1.68 (2.7%) in ωB97M(2) and 0.32 (2.1%) in CCSD(T) (on the 1 that gave a value). No scored case had Rh or Ir.", "enthalpy_at_25_°C_eV": {"CCSD(T)": -64.69, "ωB97M-V": -66.95, "ωB97M(2)": -66.29}}}, "doses": [{"dose": "Mo(CH2CHCHCH2)3", "sum": "Mo(CH2CHCHCH2)3(g) → Mo(s) + 9 H2(g) + 6 C2*", "steps": [{"step": "Mo(CH2CHCHCH2)3(g) → Mo(CH2CHCHCH2)3*", "rev-vdW-DF2": [-6.94, 0.0, 3.7, 3.7, 3.6], "r²SCAN+rVV10": [-7.72, 0.0, 3.7, 3.7, 3.6], "optB88-vdW": [-6.38, 0.0, 3.7, 3.7, 3.6], "RPBE": [-3.65, 0.0, 3.7, 3.7, 3.6]}, {"step": "Mo(CH2CHCHCH2)3* → Mo(CH2CHCHCH2)2(CH2CHCCH2)* + H*", "rev-vdW-DF2": [-0.38, 0.52, 9.1, 9.9, 10.4], "r²SCAN+rVV10": [-0.42, 0.56, 8.7, 9.5, 10.1], "optB88-vdW": [-0.37, 0.55, 8.8, 9.6, 10.2], "RPBE": [-0.36, 0.55, 8.7, 9.6, 10.2], "bonds_at_the_saddle": "C–H 1.65 Å", "log10_prefactor": 14.4}, {"step": "Mo(CH2CHCHCH2)2(CH2CHCCH2)* → Mo(CH2CHCHCH2)2* + CH2CHCCH2*", "rev-vdW-DF2": [-0.36, 0.3, 10.4, 10.9, 11.2], "r²SCAN+rVV10": [-0.39, 0.3, 10.4, 10.9, 11.2], "optB88-vdW": [-0.43, 0.33, 10.1, 10.6, 11.0], "RPBE": [-0.52, 0.31, 10.3, 10.8, 11.1], "bonds_at_the_saddle": "Mo–C 3.28 Å", "log10_prefactor": 13.5}, {"step": "Mo(CH2CHCHCH2)2* → Mo(CH2CHCHCH2)(CH2CHCCH2)* + H*", "rev-vdW-DF2": [-0.32, 0.59, 8.1, 9.0, 9.6], "r²SCAN+rVV10": [-0.41, 0.62, 7.7, 8.7, 9.4], "optB88-vdW": [-0.28, 0.63, 7.7, 8.6, 9.3], "RPBE": [-0.23, 0.64, 7.5, 8.5, 9.2], "bonds_at_the_saddle": "C–H 1.67 Å", "log10_prefactor": 14.1}, {"step": "Mo(CH2CHCHCH2)(CH2CHCCH2)* → Mo(CH2CHCHCH2)* + CH2CHCCH2*", "rev-vdW-DF2": [-0.36, 0.72, 5.9, 7.2, 8.2], "r²SCAN+rVV10": [-0.39, 0.86, 4.4, 6.0, 7.2], "optB88-vdW": [-0.34, 0.63, 6.8, 8.0, 8.9], "RPBE": [-0.48, 0.67, 6.5, 7.7, 8.6], "bonds_at_the_saddle": "Mo–C 2.54 Å", "log10_prefactor": 13.6}, {"step": "Mo(CH2CHCHCH2)* → Mo* + CH2CHCHCH2*", "rev-vdW-DF2": [0.05, 0.66, 5.9, 7.2, 8.2], "r²SCAN+rVV10": [0.04, 0.72, 5.4, 6.8, 7.8], "optB88-vdW": [0.04, 0.56, 7.0, 8.1, 8.9], "RPBE": [0.0, 0.56, 7.0, 8.2, 9.0], "bonds_at_the_saddle": "Mo–C 2.94 Å", "log10_prefactor": 13.1}, {"step": "CH2CHCHCH2* → CH2CHCCH2* + H*", "rev-vdW-DF2": [-0.56, 0.35, 10.6, 11.1, 11.4], "r²SCAN+rVV10": [-0.62, 0.37, 10.4, 10.9, 11.3], "optB88-vdW": [-0.55, 0.38, 10.3, 10.8, 11.2], "RPBE": [-0.54, 0.38, 10.3, 10.8, 11.2], "bonds_at_the_saddle": "C–H 1.64 Å", "log10_prefactor": 14.2}, {"step": "CH2CHCCH2* → CH2CHCCH* + H*", "times": "3", "rev-vdW-DF2": [-0.73, 0.28, 11.3, 11.6, 11.9], "r²SCAN+rVV10": [-0.81, 0.28, 11.3, 11.6, 11.9], "optB88-vdW": [-0.67, 0.34, 10.6, 11.1, 11.5], "RPBE": [-0.69, 0.31, 11.0, 11.4, 11.7], "bonds_at_the_saddle": "C–H 1.49 Å", "log10_prefactor": 14.1}, {"step": "CH2CHCCH* → CHCHCCH* + H*", "times": "3", "rev-vdW-DF2": [-0.33, 0.51, 9.1, 9.9, 10.4], "r²SCAN+rVV10": [-0.38, 0.54, 8.8, 9.6, 10.2], "optB88-vdW": [-0.33, 0.54, 8.7, 9.5, 10.1], "RPBE": [-0.28, 0.55, 8.7, 9.5, 10.1], "bonds_at_the_saddle": "C–H 1.61 Å", "log10_prefactor": 14.3}, {"step": "CHCHCCH* → C2H2* + CHC*", "times": "3", "rev-vdW-DF2": [-0.95, 0.41, 8.9, 9.6, 10.1], "r²SCAN+rVV10": [-1.09, 0.4, 9.0, 9.7, 10.2], "optB88-vdW": [-0.95, 0.46, 8.4, 9.2, 9.8], "RPBE": [-0.97, 0.46, 8.4, 9.2, 9.8], "bonds_at_the_saddle": "C–C 1.85 Å", "log10_prefactor": 13.2}, {"step": "C2H2* → CHC* + H*", "times": "3", "rev-vdW-DF2": [-0.03, 1.07, 3.5, 5.3, 6.5], "r²SCAN+rVV10": [-0.08, 1.12, 3.0, 4.8, 6.1], "optB88-vdW": [-0.01, 1.1, 3.2, 5.0, 6.3], "RPBE": [0.01, 1.12, 3.0, 4.9, 6.2], "bonds_at_the_saddle": "C–H 1.69 Å", "log10_prefactor": 14.7}, {"step": "CHC* → C2* + H*", "times": "6", "rev-vdW-DF2": [-0.15, 1.0, 3.8, 5.5, 6.6], "r²SCAN+rVV10": [-0.21, 1.02, 3.6, 5.3, 6.5], "optB88-vdW": [-0.14, 1.05, 3.3, 5.1, 6.3], "RPBE": [-0.1, 1.05, 3.3, 5.0, 6.3], "bonds_at_the_saddle": "C–H 1.39 Å", "log10_prefactor": 14.3}, {"step": "2 H* → H2*, with no saddle by assumption", "times": "9", "note": "Many starts of H2* fell apart as they relaxed on the learned potential PET-MAD, so the simulation lets it split and rejoin with no saddle, beside any path that has one. DFT didn't test that.", "reaction_energy_eV": {"rev-vdW-DF2": 1.01, "r²SCAN+rVV10": 1.13, "optB88-vdW": 0.99, "RPBE": 0.95}}, {"step": "H2* → H2(g)", "times": "9", "rev-vdW-DF2": [0.4, 0.4, 10.5, 11.1, 11.6], "r²SCAN+rVV10": [0.49, 0.49, 9.5, 10.3, 10.9], "optB88-vdW": [0.35, 0.35, 11.0, 11.6, 11.9], "RPBE": [0.21, 0.21, 12.6, 12.8, 13.0], "log10_prefactor": 14.7}, {"step": "Mo* → Mo(s)", "reaction_energy_eV": {"rev-vdW-DF2": -1.12, "r²SCAN+rVV10": -1.18, "optB88-vdW": -1.03, "RPBE": -0.99}}]}, {"dose": "O3", "sum": "8 O3(g) + 6 C2* → 12 CO2(g)", "steps": [{"step": "O3(g) → 3 O*", "times": "8", "note": "No minimum was found for O3*, whose pieces stand for it.", "rev-vdW-DF2": [-14.06, 0.0, 5.1, 5.0, 5.0], "r²SCAN+rVV10": [-15.0, 0.0, 5.1, 5.0, 5.0], "optB88-vdW": [-14.25, 0.0, 5.1, 5.0, 5.0], "RPBE": [-12.78, 0.0, 5.1, 5.0, 5.0]}, {"step": "C2* + O* → CCO*", "times": "6", "rev-vdW-DF2": [2.17, 2.7, -15.2, -10.2, -6.7], "r²SCAN+rVV10": [2.36, 2.87, -17.0, -11.7, -8.0], "optB88-vdW": [2.22, 2.74, -15.7, -10.6, -7.0], "RPBE": [1.98, 2.7, -15.2, -10.2, -6.7], "bonds_at_the_saddle": "C–O 1.58 Å", "log10_prefactor": 13.5}, {"step": "CCO* → CO* + C*", "times": "6", "rev-vdW-DF2": [-0.3, 0.84, 4.9, 6.4, 7.5], "r²SCAN+rVV10": [-0.37, 0.89, 4.4, 6.1, 7.2], "optB88-vdW": [-0.3, 0.79, 5.4, 6.9, 7.9], "RPBE": [-0.23, 0.64, 7.0, 8.2, 9.1], "bonds_at_the_saddle": "C–C 1.78 Å", "log10_prefactor": 13.9}, {"step": "C* + O* → CO*", "times": "6", "rev-vdW-DF2": [1.73, 2.56, -13.8, -9.0, -5.7], "r²SCAN+rVV10": [1.88, 2.79, -16.1, -11.0, -7.4], "optB88-vdW": [1.71, 2.54, -13.5, -8.8, -5.5], "RPBE": [1.4, 2.42, -12.3, -7.8, -4.7], "bonds_at_the_saddle": "C–O 1.88 Å", "log10_prefactor": 13.5}, {"step": "CO* + O* → CO2*", "times": "12", "rev-vdW-DF2": [1.47, 1.74, -5.9, -2.7, -0.4], "r²SCAN+rVV10": [1.56, 1.86, -7.2, -3.8, -1.3], "optB88-vdW": [1.51, 1.76, -6.1, -2.8, -0.5], "RPBE": [1.58, 1.77, -6.2, -2.9, -0.6], "bonds_at_the_saddle": "C–O 1.66 Å", "log10_prefactor": 12.6}, {"step": "CO2* → CO2(g)", "times": "12", "rev-vdW-DF2": [1.55, 1.55, 0.1, 3.0, 5.0], "r²SCAN+rVV10": [1.77, 1.77, -2.2, 1.0, 3.3], "optB88-vdW": [1.54, 1.54, 0.2, 3.1, 5.1], "RPBE": [0.58, 0.58, 10.5, 11.6, 12.3], "log10_prefactor": 16.7}]}]}, "competing_reactions": {"fastest_steps_of_each_reactant_and_ligand": {"Mo(CH2CHCHCH2)3*": [{"step": "Mo(CH2CHCHCH2)3* → Mo(CH2CHCHCH2)2(CH2CHCCH2)* + H*", "values": "as above"}, {"step": "Mo(CH2CHCHCH2)3* → Mo(CH2CHCHCH2)2* + CH2CHCHCH2*", "rev-vdW-DF2": [-0.17, 0.88, 4.5, 6.1, 7.3], "r²SCAN+rVV10": [-0.2, 0.94, 3.8, 5.6, 6.8], "optB88-vdW": [-0.26, 0.84, 4.9, 6.5, 7.6], "RPBE": [-0.35, 0.78, 5.6, 7.0, 8.0], "bonds_at_the_saddle": "Mo–C 3.18 Å", "log10_prefactor": 13.9}, {"step": "Mo(CH2CHCHCH2)3* + O* → Mo(CH2CHCHCH2)2(CH2CHCCH2)* + OH*", "rev-vdW-DF2": [0.74, 2.7, -14.9, -10.0, -6.6], "r²SCAN+rVV10": [0.75, 2.81, -16.1, -11.0, -7.4], "optB88-vdW": [0.75, 2.71, -15.0, -10.1, -6.7], "RPBE": [0.75, 2.73, -15.2, -10.3, -6.8], "bonds_at_the_saddle": "C–H 1.53 Å, H–O 1.17 Å", "log10_prefactor": 13.7}, {"step": "Mo(CH2CHCHCH2)3* → Mo(CH2CHCHCH2)3(g)", "rev-vdW-DF2": [6.94, 6.94, -58.4, -44.8, -35.3], "r²SCAN+rVV10": [7.72, 7.72, -66.8, -51.7, -41.1], "optB88-vdW": [6.38, 6.38, -52.4, -39.8, -31.0], "RPBE": [3.65, 3.65, -23.3, -15.8, -10.6], "log10_prefactor": 16.2}], "CH2CHCHCH2*": [{"step": "CH2CHCHCH2* → CH2CHCCH2* + H*", "values": "as above"}, {"step": "CH2CHCHCH2* + O* → CH2CHCCH2* + OH*", "rev-vdW-DF2": [0.56, 1.38, -0.5, 1.9, 3.6], "r²SCAN+rVV10": [0.55, 1.47, -1.5, 1.0, 2.9], "optB88-vdW": [0.57, 1.43, -1.1, 1.4, 3.2], "RPBE": [0.57, 1.42, -1.0, 1.5, 3.2], "bonds_at_the_saddle": "C–H 1.59 Å, H–O 1.28 Å", "log10_prefactor": 14.0}, {"step": "CH2CHCHCH2* → CH2CHCHCH2(g)", "rev-vdW-DF2": [2.9, 2.9, -13.1, -7.6, -3.7], "r²SCAN+rVV10": [3.27, 3.27, -17.0, -10.8, -6.5], "optB88-vdW": [2.67, 2.67, -10.7, -5.6, -2.0], "RPBE": [1.49, 1.49, 1.9, 4.8, 6.8], "log10_prefactor": 17.9}]}, "the_precursor_alone": {"about": "One dose and purge of the precursor on the clean face at 400 °C, in rev-vdW-DF2's simulation.", "gases_given_off_less_taken_up_per_nm2": {"H2(g)": 11, "Mo(CH2CHCHCH2)3(g)": -1.2, "CH2CHCHCH2(g)": 0.034}, "left_on_each_nm2": {"C2*": 6.7, "C*": 0.86}, "one_of_its_routes": "Mo(CH2CHCHCH2)3(g) → Mo(s) + 9 H2(g) + 6 C2*", "steps": [{"step": "Mo(CH2CHCHCH2)3(g) → Mo(CH2CHCHCH2)3*", "values": "as above"}, {"step": "Mo(CH2CHCHCH2)3* → Mo(CH2CHCHCH2)2(CH2CHCCH2)* + H*", "values": "as above"}, {"step": "Mo(CH2CHCHCH2)2(CH2CHCCH2)* → Mo(CH2CHCHCH2)2* + CH2CHCCH2*", "values": "as above"}, {"step": "Mo(CH2CHCHCH2)2* → Mo(CH2CHCHCH2)(CH2CHCCH2)* + H*", "values": "as above"}, {"step": "Mo(CH2CHCHCH2)(CH2CHCCH2)* → Mo(CH2CHCHCH2)* + CH2CHCCH2*", "values": "as above"}, {"step": "Mo(CH2CHCHCH2)* → Mo* + CH2CHCHCH2*", "values": "as above"}, {"step": "CH2CHCHCH2* → CH2CHCCH2* + H*", "values": "as above"}, {"step": "CH2CHCCH2* → CH2CHCCH* + H*", "times": "3", "values": "as above"}, {"step": "CH2CHCCH* → CHCHCCH* + H*", "times": "3", "values": "as above"}, {"step": "CHCHCCH* → C2H2* + CHC*", "times": "3", "values": "as above"}, {"step": "C2H2* → CHC* + H*", "times": "3", "values": "as above"}, {"step": "CHC* → C2* + H*", "times": "6", "values": "as above"}, {"step": "2 H* → H2*, with no saddle by assumption", "times": "9", "values": "as above"}, {"step": "H2* → H2(g)", "times": "9", "values": "as above"}, {"step": "Mo* → Mo(s)", "values": "as above"}]}, "by_thermodynamics": {"about": "Each reactant's most favourable overall reaction by itself or with the film, whatever its rate, among the calculated solids and this network's gases, by rev-vdW-DF2's free energy at 300 °C.", "Mo(CH2CHCHCH2)3": {"reaction": "23 Mo(s) + Mo(CH2CHCHCH2)3(g) → 12 Mo2C(s) + 9 H2(g)", "electronic energy, and free energy at 200, 300 and 400 °C with each gas at 1 bar, in eV": {"rev-vdW-DF2": [-8.27, -14.92, -15.85, -16.83], "r²SCAN+rVV10": [-6.87, -13.52, -14.46, -15.43], "optB88-vdW": [-7.61, -14.26, -15.19, -16.16], "RPBE": [-5.24, -11.89, -12.82, -13.8]}, "agreement": "The functionals agree on the sign at 300 °C, where they differ by up to 3.03 eV, or 21% of its mean size."}, "O3": {"reaction": "3/2 Mo(s) + O3(g) → 3/2 MoO2(s)", "electronic energy, and free energy at 200, 300 and 400 °C with each gas at 1 bar, in eV": {"rev-vdW-DF2": [-10.72, -9.65, -9.43, -9.23], "r²SCAN+rVV10": [-11.53, -10.45, -10.24, -10.03], "optB88-vdW": [-11.21, -10.13, -9.92, -9.71], "RPBE": [-9.26, -8.18, -7.97, -7.76]}, "agreement": "The functionals agree on the sign at 300 °C, where they differ by up to 2.27 eV, or 24% of its mean size."}}, "decomposition_in_the_gas": {"method": "Single points in Gaussian bases in our DFT code, on PBE0-D3(BJ) structures, for the single steps that a search with the learned potential OrbMol-v2 found likeliest. Saddles have transition-state theory's rates, and bonds that break without one a ceiling, from rejoining at every collision. The rates are for 10 Pa of the vapour in 100 Pa of N2, and are forward ones alone, so less is lost where the products rejoin. Surfaces, chains and routes of several steps aren't counted, and can be far faster. Against 5 measured rates of silanes' and aluminium alkyls' eliminations at high pressure, the rates were off by a mean factor of 18.1 in ωB97M-V, 19.8 in PBE0-D3(BJ) and 86.0 in r²SCAN-D4. As free-energy barriers, in ωB97M-V, 8 differences between them of over 0.2 eV (0.68 on average) were 29% off, and 100% had the right sign. So ωB97M-V missed our pass mark (tenfold, with differences under 50% off and 85% right in sign). No transition metal's rate was checked, nor the slowing at low pressure. These rates aren't in the simulation.", "Mo(CH2CHCHCH2)3": {"fastest_at_400_°C": "Mo(CH2CHCHCH2)3 → Mo(CH2CHCHCH2)2 + CH2CHCHCH2", "doubts": ["Some of these results are doubtful; see the notes after them."], "log10 of a ceiling on the calculated channels' forward rate per second at 200, 300 and 400 °C": {"ωB97M-V": [4.3, 6.0, 6.5], "PBE0-D3(BJ)": [4.0, 5.9, 6.5], "r²SCAN-D4": [4.0, 5.9, 6.5], "ωB97M(2)": [-1.0, 2.9, 5.4], "CCSD(T)": [1.0, 4.5, 6.1]}, "notes_on_the_results": {"doubts": ["The fastest channel, Mo(CH2CHCHCH2)3 → Mo(CH2CHCHCH2)2 + CH2CHCHCH2, needs a change of spin, so its real rate may be lower by many powers of ten.", "ωB97M-V's energy of Mo(CH2CHCHCH2)3 → Mo(CH2CHCHCH2)2 + CH2CHCHCH2 is 32 kJ/mol below CCSD(T)'s 198 (both electronic), so the main value is unsure.", "The energy of Mo(CH2CHCHCH2)3 → Mo(CH2CHCHCH2)2 + CH2CHCHCH2 by ωB97M(2) lies 47 kJ/mol outside the other functionals' 165 to 169 (all electronic). Either side may be wrong."]}}, "O3": {"fastest_at_400_°C": "O3 → O2 + O", "log10 of a ceiling on the calculated channels' forward rate per second at 200, 300 and 400 °C": {"ωB97M-V": [0.5, 1.8, 2.7], "PBE0-D3(BJ)": [0.5, 1.8, 2.7], "r²SCAN-D4": [-1.4, 0.2, 1.4], "ωB97M(2)": [0.3, 1.6, 2.5], "CCSD(T)": [-1.6, 0.1, 1.3]}}}}, "simulated_growth": {"about": "Simulated every 25 °C. Growth is the metal's atoms a nm² in the last cycle, and counts from 0.15. It's unlimited, as in chemical vapour deposition, if it's over 30 or if a dose of the precursor by itself still deposits over a quarter as much after 200 to 1,900 s of it, on the shared steps, which lack any traps or routes that this cycle's add. That deposit may then still be changing, by tenfold or more. What one reactant deposits otherwise is named at about that share, and etching is a net loss of the metal. Such rates assume an endless supply of gas. Self-limited growth needn't be saturated, since the cycle may clear the residues that stop a reactant by itself. A window is where growth is self-limited, the metal's share of the deposit is within 9 at.% of the film's, the precursor doesn't go on depositing with its residues, and no foreign solid is named. One is named only if it's favoured at the end of every dose (in unlimited growth, of the precursor's), among the elements and the incomplete set of compounds, nearly all binary, that were calculated. The face also has to hold over one atom a nm² of each of its foreign elements, even if only in whole ligands, so a solid may be favoured within a window too. Of several, the one that gains most for each of its atoms is named, though another may be more stable. Wherever growth passed those tests as self-limited, up to five cycles were also run with the precursor's dose 100 times as long, and likewise with that of any co-reactant with Al or Zn. The precursor's part of a deposit is its metal, and that co-reactant's is all the rest. Unless that part was then under 4.5 atoms a nm², or under 7.5 times the usual growth, whole runs followed with the dose 10 and 100 times as long, and one that swings gives its mean. A rise from one length to the next is steep if each usual dose's length adds over 0.15 atoms a nm², and over a quarter of the usual growth. Growth doesn't count as self-limited where that part passes 45 atoms a nm² (80 for the precursor on a metal, with a co-reactant of Si or B, or with one of Al or Zn where the precursor alone deposits under 0.15) with or after a steep rise, even if it then levels off. Where the hundredfold dose gave under 45, but over 13.5 and over 22.5 times the usual growth, a dose 1,000 times as long was run too, which counts only if its own rise is steep. All those runs start from the clean face, which a longer dose can poison sooner, so a rise can be missed. The amounts are given up to 400 °C, and not for the further runs. All four functionals put every checked deposition from a halide, a carbonyl or RuO4 too far uphill, by about half of its enthalpy's mean size, so a lack of growth, or etching, may be false even where they agree.", "doubt": "With O2 or O3 alone, all 12 checked published processes of Co, Cu, Ni and W gave oxides, which can't grow in these cycles, so the growth of metallic Mo is probably false. As the precursor lands, a ligand already lets go of much of its hold on the metal, so its binding includes that, and its first barriers aren't those of the whole molecule. Whether a search finds such a form is partly chance, and can make similar precursors' binding differ by over 2 eV. The precursor's carbon has no sink in the model's main runs, so any that stays shuts the face, and limits the growth by assumption. A lack of deposition by the precursor alone, or a window's upper end, is therefore no sign that it's stable. In the other limit, if its carbon can also become graphite with no barrier, which may be too easy, the precursor alone first goes on depositing at 125 °C in rev-vdW-DF2. Only bare C atoms and chains become graphite, so any other fragments can jam the face, and delay that by over 100 K. Near or below the simulated amounts of O*, DFT's layers rebuild the face or react, so their saturation is unsure, and a real face may go on reacting.", "rev-vdW-DF2": {"outcomes": {"50 to 350 °C": "no growth of Mo, with solid MoO2 favoured", "375 to 400 °C": "self-limited growth, with solid MoO2 favoured", "425 to 650 °C": "self-limited growth"}, "°C": [100, 150, 200, 250, 300, 350, 400], "Mo in a cycle": [0, 0, 0, 0, 0, 0, 1.4], "Mo from the precursor alone, with no sink for its carbon": [0.028, 0, 0, 0, 0, 0, 0], "Mo from the precursor alone, if its residues can form solids, and its carbon graphite, with no barrier": [0.13, 3.5, 5.6, 1800, 140000, 130000, 130000], "C left in broken ligands by its first dose": [9.1, 14, 14, 14, 14, 14, 14], "at_350_°C_where_the_cycles_give_no_growth": {"left_on_each_nm2": {"O*": 16, "MoO(CH2CHCHCH2)*": 2.2}}}, "r²SCAN+rVV10": {"outcomes": {"50 to 400 °C": "no growth of Mo, with solid MoO2 favoured", "425 to 450 °C": "self-limited growth, with solid MoO2 favoured", "475 to 650 °C": "self-limited growth"}, "°C": [100, 150, 200, 250, 300, 350, 400], "Mo in a cycle": [0, 0, 0, 0, 0, 0, 0], "Mo from the precursor alone, with no sink for its carbon": [0, 0, 0, 0, 0, 0, 0], "Mo from the precursor alone, if its residues can form solids, and its carbon graphite, with no barrier": [0, 3.4, 3.5, 8.1, 1800, 130000, 130000], "C left in broken ligands by its first dose": [8.7, 11, 14, 14, 14, 14, 14], "at_400_°C_where_the_cycles_give_no_growth": {"left_on_each_nm2": {"O*": 15, "MoO(CH2CHCHCH2)*": 2.3}}}, "optB88-vdW": {"outcomes": {"50 to 350 °C": "no growth of Mo, with solid MoO2 favoured", "375 to 400 °C": "self-limited growth, with solid MoO2 favoured", "425 to 650 °C": "self-limited growth"}, "°C": [100, 150, 200, 250, 300, 350, 400], "Mo in a cycle": [0, 0, 0, 0, 0, 0, 1.8], "Mo from the precursor alone, with no sink for its carbon": [0, 0, 0, 0, 0, 0, 0], "Mo from the precursor alone, if its residues can form solids, and its carbon graphite, with no barrier": [2.7, 3.7, 780, 15000, 120000, 130000, 130000], "C left in broken ligands by its first dose": [14, 14, 14, 14, 14, 14, 14], "at_350_°C_where_the_cycles_give_no_growth": {"left_on_each_nm2": {"O*": 16, "MoO(CH2CHCHCH2)*": 2.2}}}, "RPBE": {"outcomes": {"50 to 275 °C": "no growth of Mo, with solid Mo4O11 favoured", "300 to 325 °C": "self-limited growth, with solid Mo4O11 favoured", "350 to 650 °C": "self-limited growth"}, "°C": [100, 150, 200, 250, 300, 350, 400], "Mo in a cycle": [0, 0, 0, 0, 1.4, 1.5, 1.5], "Mo from the precursor alone, with no sink for its carbon": [0, 0, 0, 0, 0, 0, 0], "Mo from the precursor alone, if its residues can form solids, and its carbon graphite, with no barrier": [4.9, 120, 2100, 20000, 110000, 130000, 130000], "earlier_cycles_that_did_grow_where_the_last_doesn't,_if_ten_or_more": {"125 °C": 12, "150 °C": 28, "175 °C": 33, "200 °C": 36, "225 °C": 40, "250 °C": 45, "275 °C": 58}, "C left in broken ligands by its first dose": [12, 12, 12, 12, 12, 12, 12], "at_275_°C_where_the_cycles_give_no_growth": {"left_on_each_nm2": {"O*": 14, "MoO(CH2CHCHCH2)*": 2.2}}}, "rev-vdW-DF2, if every adsorbate crowds every other": {"50 to 150 °C": "no growth of Mo, with solid C favoured", "175 to 650 °C": "no growth of Mo, with solid MoO2 favoured"}}, "one_simulated_cycle": {"about": "Cycle 3 of rev-vdW-DF2's simulation at 400 °C, on each nm². Only the largest amounts are given.", "doses": [{"dose": "Mo(CH2CHCHCH2)3", "gases_given_off_less_taken_up": {"H2(g)": 11, "Mo(CH2CHCHCH2)3(g)": -1.4, "CO(g)": 0.73, "CH2CHCHCH2(g)": 0.68, "CO2(g)": 0.21}, "left_after_its_purge": {"O*": 14, "C2*": 6.2, "C*": 1.4}}, {"dose": "O3", "gases_given_off_less_taken_up": {"O2(g)": 22000000, "O3(g)": -15000000, "CO2(g)": 14}, "left_after_its_purge": {"O*": 15}}]}, "simulated_window_up_to_400_°C": {"rev-vdW-DF2": "none", "r²SCAN+rVV10": "none", "optB88-vdW": "none", "RPBE": "350 to 400 °C", "agreement": "The functionals disagree on whether there is one.", "rev-vdW-DF2, if every adsorbate crowds every other": "none", "rev-vdW-DF2, if the steps whose tops weren't found have no barrier": "none", "what the precursor's own deposition leaves of each window if its carbon can also become graphite with no barrier": {"RPBE": "none"}, "self-limited growth, without the window's other conditions": {"rev-vdW-DF2": "375 to 400 °C", "r²SCAN+rVV10": "none", "optB88-vdW": "375 to 400 °C", "RPBE": "300 to 400 °C"}}}